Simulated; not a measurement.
{"formula": "Mg2CoF6", "space_group": "R3", "property": "band gap", "method": {"name": "HSE06, without phonons or spin–orbit coupling", "program": "dft", "known_error": "In our tests on 44 magnetic insulators of 3d metals, HSE06 missed the measured gap, mostly an edge of absorption, by 0.7 eV on average, and was usually too wide."}, "notes": ["The least direct gap is taken within one spin.", "Excitations within a partly filled d shell can absorb light far below this gap.", "Coordinates of k are in the reciprocal axes of the conventional cell.", "The remaining notes are on the crystal's structure and ground state.", "r²SCAN+U can choose the wrong magnetic order, or give one to a crystal that really has none."], "caution": "The crystal's structure or ground state is in some doubt; see the notes after the results.", "structure": {"cell": {"a": 5.173, "c": 13.943}, "sites": [["Mg", "3a", 0, 0, 0], ["Mg", "3a", 0, 0, 0.198], ["Co", "3a", 0, 0, 0.5049], ["F", "9b", 0.0115, 0.3399, 0.5916], ["F", "9b", 0.0308, 0.6286, 0.7666]], "relaxed_in": "r²SCAN+U (U = 2.3 eV on Co)", "starting_structure": "a calculated one from the Alexandria database"}, "values": {"band_gap_eV": 5.28, "gap_type": "indirect, but nearly direct", "valence_top_at": "zone-boundary point k = (0.5, 0, 0.5)", "conduction_bottom_at": "zone-boundary point k = (0, 0, 1.5)", "least_direct_gap_eV": 5.29, "least_direct_gap_at": "zone-boundary point k = (0, 0.5, 1)", "sizes_of_the_largest_moments_within_atomic_spheres_μB": {"Co": 2.64}}, "ground_state": {"method": "r²SCAN+U", "program": "dft", "energy_above_hull_meV_per_atom": 85, "band_gap_eV": 4.11, "magnetic_order": "ferromagnetic", "kind_of_order_is_decided_in_this_method": false}, "notes_on_the_results": {"notes": ["Both edges belong to the minority spin.", "The remaining notes are on the crystal's structure and ground state.", "The magnetic order is undecided, since the lowest states are too close to rank with confidence."]}, "run_times": {"this_property": ["HSE06 single point (9 atoms, 4×4×4 k-mesh, spin-polarised): 18 s on 16 vCPUs (AMD EPYC)."]}}